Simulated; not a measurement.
{"formula": "Sc2O2Te", "space_group": "P6_3/mmc", "property": "band gap", "method": {"name": "HSE06, without phonons or spin–orbit coupling, but for the values that name the coupling", "program": "dft", "known_error": "In our tests on 27 semiconductors to which it gave under 1 eV, HSE06 missed the measured gap by 0.2 eV on average."}, "notes": ["The change that spin–orbit coupling makes to the gap is from HSE06 made self-consistent with it.", "The gap with the coupling is the one to compare with measurement.", "In our tests on 16 gaps under 4 eV, HSE06 with the coupling was 0.2 eV narrower than measured on average, and it can be 1 eV narrower in an ionic crystal."], "caution": "The crystal's structure or ground state is in some doubt; see the notes after the results.", "structure": {"cell": {"a": 3.669, "c": 13.609}, "sites": [["Sc", "4f", "1/3", "2/3", 0.0944], ["O", "4f", "1/3", "2/3", 0.5599], ["Te", "2b", 0, 0, 0.25]], "relaxed_in": "r²SCAN", "starting_structure": "a calculated one from the Alexandria database"}, "values": {"band_gap_eV": 0.55, "gap_type": "indirect", "valence_top_at": "Γ", "conduction_bottom_at": "K", "least_direct_gap_eV": 1.04, "least_direct_gap_at": "Γ", "band_gap_with_spin_orbit_eV": 0.25, "least_direct_gap_with_spin_orbit_eV": 0.74}, "ground_state": {"method": "r²SCAN", "program": "dft", "energy_above_hull_meV_per_atom": 102, "band_gap_eV": 0.0, "band_gap_with_spin_orbit_eV": 0.0, "magnetic_order": "none"}, "notes_on_the_results": {"notes": ["The structure was relaxed as a metal's, since r²SCAN leaves it no gap.", "The remaining notes are on the crystal's structure and ground state.", "Another structure of this formula, one built by analogy with a form of Y₂O₂Te, in space group I4/mmm, lies 55 meV per atom below the crystal.", "The ground state's bands, in r²SCAN, touch or overlap only slightly, and that functional can close a real gap.", "Spin–orbit coupling takes the ground state's density of states at the Fermi level from 0.02 to 0.04 per eV per atom."]}, "run_times": {"this_property": ["HSE06 single point with band energies (10 atoms, 128 k-points, bands at 2 k-points): 31 s on 16 vCPUs (Intel Xeon).", "HSE06+SOC single point with band energies, 2 runs (10 atoms, 128 k-points): 5.2 min (bands at 1 k-point) and 7.2 min (bands at 3 k-points) on 16 vCPUs (Intel Xeon).", "Together these used 3.4 vCPU-hours."]}}